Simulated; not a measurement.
{"series": "A molecule breaks one of a surface atom's bonds (the etchant: HX; the proton's relay: none; the surface: Ge(111), with one H on each top Ge atom; the site: 1; the bond: to *Ge (a back bond); the atom's end groups: X₂; the atom's bonds to the solid: 2; the earlier steps: 1 × HX)", "what_changes": "the halogen X", "about": "These values are gathered from the members' own records, and the series may have further members that aren't given here. A pair of members is compared in the methods that have both. The methods disagree on it if two put it in opposite orders, each by more than any stated margin, and it's otherwise too close to tell if one is within that margin. Signs are counted likewise. A percentage is null where the mean size is within the margin. Agreement between methods doesn't show that they're right.", "quantities": [{"quantity": "the barrier from the lowest earlier minimum on the surface to the saddle, in eV", "methods_and_checks": ["Plane-wave PAW DFT on slabs in VASP 6.6.1, with no zero-point terms. A learned potential proposed the structures, r²SCAN+rVV10 converged them, and any other method is a single point on those. Where 17 saddles from the same search were set against experiments, mostly for small molecules on silicon and metals, r²SCAN+rVV10's energy from the gas was off by 0.38 eV on average (70% of their mean size), and too low in 16. Against seven measured activation energies of eliminations from silanes, halodisilanes and germanes in the gas, r²SCAN+rVV10 with zero-point terms was off by 0.18 eV on average (8%), and missed our mark on the changes between like reactions (0.28 eV off, or about 100% of their mean size). On those molecules ωB97M-V (7%) and CCSD(T) (5%) met our marks. The highest step of one atom's removal didn't predict the measured activation energies of eight whole etches of Si and SiO₂, and missed our mark. Three of those, all by halogens or their atoms, had a stage for which no path to a stable product was found, and the other five were off by 0.8 eV on average (about 80%). These checks, and any counts of repeated searches, are from calculations in our DFT code, another code. The quickest 26 of 28 steps that were searched afresh in both codes had the same sort of outcome, though in one a search found only a part of the path. Their r²SCAN+rVV10 barriers and other energies differed by a mean 0.018 eV (under 2%), and by at most 0.05 eV but for two reaction energies (0.13 and 0.28 eV), whose searches probably found different products. The other 2 weren't compared. RPBE has no dispersion term, so can put a state that dispersion binds, as it does a large adsorbed molecule, far too high. The methods' agreement is therefore also counted without it. A value “on a cluster” is a hybrid's on the slab, corrected to the named method on a cluster that is cut from it, and so isn't independent of that hybrid's."], "members": [{"member": "F", "r²SCAN+rVV10": 1.6, "HSE06-D3(BJ)": 1.83, "rev-vdW-DF2": 1.57, "RPBE": 1.75, "ωB97M-V on a cluster": 1.95}, {"member": "Cl", "r²SCAN+rVV10": 1.75, "HSE06-D3(BJ)": 1.96, "rev-vdW-DF2": 1.6, "RPBE": 1.91, "ωB97M-V on a cluster": 2.22}, {"member": "Br", "r²SCAN+rVV10": 1.68, "HSE06-D3(BJ)": 1.84, "rev-vdW-DF2": 1.52, "RPBE": 1.85, "ωB97M-V on a cluster": 2.06}], "agreement": {"margin": 0.03, "all methods but RPBE and ωB97M-V on a cluster": {"on_each_member's_sign": {"agree": 3, "disagree": 0}, "on_each_pair's_order": {"agree": 1, "disagree": 1, "too_close_to_tell": 1}}, "all methods": {"on_each_member's_sign": {"agree": 3, "disagree": 0}, "on_each_pair's_order": {"agree": 1, "disagree": 1, "too_close_to_tell": 1}}, "HSE06-D3(BJ) against r²SCAN+rVV10": {"on_each_member's_sign": {"agree": 3, "disagree": 0}, "on_each_pair's_order": {"agree": 2, "disagree": 0, "too_close_to_tell": 1}, "mean_difference": 0.2, "mean_absolute_difference_as_percent_of_the_mean_size": 11.9, "mean_absolute_difference_in_changes_between_members_as_percent_of_their_mean_size": 46.7}, "rev-vdW-DF2 against r²SCAN+rVV10": {"on_each_member's_sign": {"agree": 3, "disagree": 0}, "on_each_pair's_order": {"agree": 1, "disagree": 1, "too_close_to_tell": 1}, "mean_difference": -0.113, "mean_absolute_difference_as_percent_of_the_mean_size": 6.8, "mean_absolute_difference_in_changes_between_members_as_percent_of_their_mean_size": 86.7}, "RPBE against r²SCAN+rVV10": {"on_each_member's_sign": {"agree": 3, "disagree": 0}, "on_each_pair's_order": {"agree": 3, "disagree": 0}, "mean_difference": 0.16, "mean_absolute_difference_as_percent_of_the_mean_size": 9.5, "mean_absolute_difference_in_changes_between_members_as_percent_of_their_mean_size": 13.3}, "ωB97M-V on a cluster against r²SCAN+rVV10": {"on_each_member's_sign": {"agree": 3, "disagree": 0}, "on_each_pair's_order": {"agree": 3, "disagree": 0}, "mean_difference": 0.4, "mean_absolute_difference_as_percent_of_the_mean_size": 23.9, "mean_absolute_difference_in_changes_between_members_as_percent_of_their_mean_size": 80.0}}}, {"quantity": "the largest rise on the whole way from the reactants to the products, any desorption included, in eV", "methods_and_checks": ["Plane-wave PAW DFT on slabs in VASP 6.6.1, with no zero-point terms. A learned potential proposed the structures, r²SCAN+rVV10 converged them, and any other method is a single point on those. Where 17 saddles from the same search were set against experiments, mostly for small molecules on silicon and metals, r²SCAN+rVV10's energy from the gas was off by 0.38 eV on average (70% of their mean size), and too low in 16. Against seven measured activation energies of eliminations from silanes, halodisilanes and germanes in the gas, r²SCAN+rVV10 with zero-point terms was off by 0.18 eV on average (8%), and missed our mark on the changes between like reactions (0.28 eV off, or about 100% of their mean size). On those molecules ωB97M-V (7%) and CCSD(T) (5%) met our marks. The highest step of one atom's removal didn't predict the measured activation energies of eight whole etches of Si and SiO₂, and missed our mark. Three of those, all by halogens or their atoms, had a stage for which no path to a stable product was found, and the other five were off by 0.8 eV on average (about 80%). These checks, and any counts of repeated searches, are from calculations in our DFT code, another code. The quickest 26 of 28 steps that were searched afresh in both codes had the same sort of outcome, though in one a search found only a part of the path. Their r²SCAN+rVV10 barriers and other energies differed by a mean 0.018 eV (under 2%), and by at most 0.05 eV but for two reaction energies (0.13 and 0.28 eV), whose searches probably found different products. The other 2 weren't compared. RPBE has no dispersion term, so can put a state that dispersion binds, as it does a large adsorbed molecule, far too high. The methods' agreement is therefore also counted without it. A value “on a cluster” is a hybrid's on the slab, corrected to the named method on a cluster that is cut from it, and so isn't independent of that hybrid's."], "members": [{"member": "F", "r²SCAN+rVV10": 1.6, "HSE06-D3(BJ)": 1.83, "rev-vdW-DF2": 1.57, "RPBE": 1.75, "ωB97M-V on a cluster": 1.95}, {"member": "Cl", "r²SCAN+rVV10": 1.75, "HSE06-D3(BJ)": 1.96, "rev-vdW-DF2": 1.6, "RPBE": 1.91, "ωB97M-V on a cluster": 2.22}, {"member": "Br", "r²SCAN+rVV10": 1.68, "HSE06-D3(BJ)": 1.84, "rev-vdW-DF2": 1.52, "RPBE": 1.85, "ωB97M-V on a cluster": 2.06}], "agreement": {"margin": 0.03, "all methods but RPBE and ωB97M-V on a cluster": {"on_each_member's_sign": {"agree": 3, "disagree": 0}, "on_each_pair's_order": {"agree": 1, "disagree": 1, "too_close_to_tell": 1}}, "all methods": {"on_each_member's_sign": {"agree": 3, "disagree": 0}, "on_each_pair's_order": {"agree": 1, "disagree": 1, "too_close_to_tell": 1}}, "HSE06-D3(BJ) against r²SCAN+rVV10": {"on_each_member's_sign": {"agree": 3, "disagree": 0}, "on_each_pair's_order": {"agree": 2, "disagree": 0, "too_close_to_tell": 1}, "mean_difference": 0.2, "mean_absolute_difference_as_percent_of_the_mean_size": 11.9, "mean_absolute_difference_in_changes_between_members_as_percent_of_their_mean_size": 46.7}, "rev-vdW-DF2 against r²SCAN+rVV10": {"on_each_member's_sign": {"agree": 3, "disagree": 0}, "on_each_pair's_order": {"agree": 1, "disagree": 1, "too_close_to_tell": 1}, "mean_difference": -0.113, "mean_absolute_difference_as_percent_of_the_mean_size": 6.8, "mean_absolute_difference_in_changes_between_members_as_percent_of_their_mean_size": 86.7}, "RPBE against r²SCAN+rVV10": {"on_each_member's_sign": {"agree": 3, "disagree": 0}, "on_each_pair's_order": {"agree": 3, "disagree": 0}, "mean_difference": 0.16, "mean_absolute_difference_as_percent_of_the_mean_size": 9.5, "mean_absolute_difference_in_changes_between_members_as_percent_of_their_mean_size": 13.3}, "ωB97M-V on a cluster against r²SCAN+rVV10": {"on_each_member's_sign": {"agree": 3, "disagree": 0}, "on_each_pair's_order": {"agree": 3, "disagree": 0}, "mean_difference": 0.4, "mean_absolute_difference_as_percent_of_the_mean_size": 23.9, "mean_absolute_difference_in_changes_between_members_as_percent_of_their_mean_size": 80.0}}}, {"quantity": "the saddle's energy from the gas, in eV", "methods_and_checks": ["Plane-wave PAW DFT on slabs in VASP 6.6.1, with no zero-point terms. A learned potential proposed the structures, r²SCAN+rVV10 converged them, and any other method is a single point on those. Where 17 saddles from the same search were set against experiments, mostly for small molecules on silicon and metals, r²SCAN+rVV10's energy from the gas was off by 0.38 eV on average (70% of their mean size), and too low in 16. Against seven measured activation energies of eliminations from silanes, halodisilanes and germanes in the gas, r²SCAN+rVV10 with zero-point terms was off by 0.18 eV on average (8%), and missed our mark on the changes between like reactions (0.28 eV off, or about 100% of their mean size). On those molecules ωB97M-V (7%) and CCSD(T) (5%) met our marks. The highest step of one atom's removal didn't predict the measured activation energies of eight whole etches of Si and SiO₂, and missed our mark. Three of those, all by halogens or their atoms, had a stage for which no path to a stable product was found, and the other five were off by 0.8 eV on average (about 80%). These checks, and any counts of repeated searches, are from calculations in our DFT code, another code. The quickest 26 of 28 steps that were searched afresh in both codes had the same sort of outcome, though in one a search found only a part of the path. Their r²SCAN+rVV10 barriers and other energies differed by a mean 0.018 eV (under 2%), and by at most 0.05 eV but for two reaction energies (0.13 and 0.28 eV), whose searches probably found different products. The other 2 weren't compared. RPBE has no dispersion term, so can put a state that dispersion binds, as it does a large adsorbed molecule, far too high. The methods' agreement is therefore also counted without it. A value “on a cluster” is a hybrid's on the slab, corrected to the named method on a cluster that is cut from it, and so isn't independent of that hybrid's."], "members": [{"member": "F", "r²SCAN+rVV10": 1.16, "HSE06-D3(BJ)": 1.45, "rev-vdW-DF2": 1.18, "RPBE": 1.58, "ωB97M-V on a cluster": 1.55}, {"member": "Cl", "r²SCAN+rVV10": 1.49, "HSE06-D3(BJ)": 1.67, "rev-vdW-DF2": 1.34, "RPBE": 1.9, "ωB97M-V on a cluster": 1.97}, {"member": "Br", "r²SCAN+rVV10": 1.41, "HSE06-D3(BJ)": 1.51, "rev-vdW-DF2": 1.24, "RPBE": 1.87, "ωB97M-V on a cluster": 1.8}], "agreement": {"margin": 0.03, "all methods but RPBE and ωB97M-V on a cluster": {"on_each_member's_sign": {"agree": 3, "disagree": 0}, "on_each_pair's_order": {"agree": 3, "disagree": 0}}, "all methods": {"on_each_member's_sign": {"agree": 3, "disagree": 0}, "on_each_pair's_order": {"agree": 2, "disagree": 0, "too_close_to_tell": 1}}, "HSE06-D3(BJ) against r²SCAN+rVV10": {"on_each_member's_sign": {"agree": 3, "disagree": 0}, "on_each_pair's_order": {"agree": 3, "disagree": 0}, "mean_difference": 0.19, "mean_absolute_difference_as_percent_of_the_mean_size": 14.0, "mean_absolute_difference_in_changes_between_members_as_percent_of_their_mean_size": 57.6}, "rev-vdW-DF2 against r²SCAN+rVV10": {"on_each_member's_sign": {"agree": 3, "disagree": 0}, "on_each_pair's_order": {"agree": 3, "disagree": 0}, "mean_difference": -0.1, "mean_absolute_difference_as_percent_of_the_mean_size": 8.4, "mean_absolute_difference_in_changes_between_members_as_percent_of_their_mean_size": 57.6}, "RPBE against r²SCAN+rVV10": {"on_each_member's_sign": {"agree": 3, "disagree": 0}, "on_each_pair's_order": {"agree": 2, "disagree": 0, "too_close_to_tell": 1}, "mean_difference": 0.43, "mean_absolute_difference_as_percent_of_the_mean_size": 31.8, "mean_absolute_difference_in_changes_between_members_as_percent_of_their_mean_size": 15.2}, "ωB97M-V on a cluster against r²SCAN+rVV10": {"on_each_member's_sign": {"agree": 3, "disagree": 0}, "on_each_pair's_order": {"agree": 3, "disagree": 0}, "mean_difference": 0.42, "mean_absolute_difference_as_percent_of_the_mean_size": 31.0, "mean_absolute_difference_in_changes_between_members_as_percent_of_their_mean_size": 27.3}}}, {"quantity": "the adsorption energy, in eV", "methods_and_checks": ["Plane-wave PAW DFT on slabs in VASP 6.6.1, with no zero-point terms. A learned potential proposed the structures, r²SCAN+rVV10 converged them, and any other method is a single point on those. Where 17 saddles from the same search were set against experiments, mostly for small molecules on silicon and metals, r²SCAN+rVV10's energy from the gas was off by 0.38 eV on average (70% of their mean size), and too low in 16. Against seven measured activation energies of eliminations from silanes, halodisilanes and germanes in the gas, r²SCAN+rVV10 with zero-point terms was off by 0.18 eV on average (8%), and missed our mark on the changes between like reactions (0.28 eV off, or about 100% of their mean size). On those molecules ωB97M-V (7%) and CCSD(T) (5%) met our marks. The highest step of one atom's removal didn't predict the measured activation energies of eight whole etches of Si and SiO₂, and missed our mark. Three of those, all by halogens or their atoms, had a stage for which no path to a stable product was found, and the other five were off by 0.8 eV on average (about 80%). These checks, and any counts of repeated searches, are from calculations in our DFT code, another code. The quickest 26 of 28 steps that were searched afresh in both codes had the same sort of outcome, though in one a search found only a part of the path. Their r²SCAN+rVV10 barriers and other energies differed by a mean 0.018 eV (under 2%), and by at most 0.05 eV but for two reaction energies (0.13 and 0.28 eV), whose searches probably found different products. The other 2 weren't compared. RPBE has no dispersion term, so can put a state that dispersion binds, as it does a large adsorbed molecule, far too high. The methods' agreement is therefore also counted without it. A value “on a cluster” is a hybrid's on the slab, corrected to the named method on a cluster that is cut from it, and so isn't independent of that hybrid's."], "members": [{"member": "F", "r²SCAN+rVV10": -0.44, "HSE06-D3(BJ)": -0.38, "rev-vdW-DF2": -0.39, "RPBE": -0.17, "ωB97M-V on a cluster": -0.4}, {"member": "Cl", "r²SCAN+rVV10": -0.26, "HSE06-D3(BJ)": -0.29, "rev-vdW-DF2": -0.26, "RPBE": -0.01, "ωB97M-V on a cluster": -0.25}, {"member": "Br", "r²SCAN+rVV10": -0.27, "HSE06-D3(BJ)": -0.33, "rev-vdW-DF2": -0.28, "RPBE": 0.02, "ωB97M-V on a cluster": -0.26}], "agreement": {"margin": 0.03, "all methods but RPBE and ωB97M-V on a cluster": {"on_each_member's_sign": {"agree": 3, "disagree": 0}, "on_each_pair's_order": {"agree": 2, "disagree": 0, "too_close_to_tell": 1}}, "all methods": {"on_each_member's_sign": {"agree": 1, "disagree": 0, "too_close_to_tell": 2}, "on_each_pair's_order": {"agree": 2, "disagree": 0, "too_close_to_tell": 1}}, "HSE06-D3(BJ) against r²SCAN+rVV10": {"on_each_member's_sign": {"agree": 3, "disagree": 0}, "on_each_pair's_order": {"agree": 2, "disagree": 0, "too_close_to_tell": 1}, "mean_difference": -0.01, "mean_absolute_difference_as_percent_of_the_mean_size": 15.5, "mean_absolute_difference_in_changes_between_members_as_percent_of_their_mean_size": 66.7}, "rev-vdW-DF2 against r²SCAN+rVV10": {"on_each_member's_sign": {"agree": 3, "disagree": 0}, "on_each_pair's_order": {"agree": 2, "disagree": 0, "too_close_to_tell": 1}, "mean_difference": 0.0133, "mean_absolute_difference_as_percent_of_the_mean_size": 6.2, "mean_absolute_difference_in_changes_between_members_as_percent_of_their_mean_size": 33.3}, "RPBE against r²SCAN+rVV10": {"on_each_member's_sign": {"agree": 1, "disagree": 0, "too_close_to_tell": 2}, "on_each_pair's_order": {"agree": 2, "disagree": 0, "too_close_to_tell": 1}, "mean_difference": 0.27, "mean_absolute_difference_as_percent_of_the_mean_size": 83.5, "mean_absolute_difference_in_changes_between_members_as_percent_of_their_mean_size": 22.2}, "ωB97M-V on a cluster against r²SCAN+rVV10": {"on_each_member's_sign": {"agree": 3, "disagree": 0}, "on_each_pair's_order": {"agree": 2, "disagree": 0, "too_close_to_tell": 1}, "mean_difference": 0.02, "mean_absolute_difference_as_percent_of_the_mean_size": 6.2, "mean_absolute_difference_in_changes_between_members_as_percent_of_their_mean_size": 16.7}}}, {"quantity": "the reaction energy, in eV", "methods_and_checks": ["Plane-wave PAW DFT on slabs in VASP 6.6.1, with no zero-point terms. A learned potential proposed the structures, r²SCAN+rVV10 converged them, and any other method is a single point on those. Where 17 saddles from the same search were set against experiments, mostly for small molecules on silicon and metals, r²SCAN+rVV10's energy from the gas was off by 0.38 eV on average (70% of their mean size), and too low in 16. Against seven measured activation energies of eliminations from silanes, halodisilanes and germanes in the gas, r²SCAN+rVV10 with zero-point terms was off by 0.18 eV on average (8%), and missed our mark on the changes between like reactions (0.28 eV off, or about 100% of their mean size). On those molecules ωB97M-V (7%) and CCSD(T) (5%) met our marks. The highest step of one atom's removal didn't predict the measured activation energies of eight whole etches of Si and SiO₂, and missed our mark. Three of those, all by halogens or their atoms, had a stage for which no path to a stable product was found, and the other five were off by 0.8 eV on average (about 80%). These checks, and any counts of repeated searches, are from calculations in our DFT code, another code. The quickest 26 of 28 steps that were searched afresh in both codes had the same sort of outcome, though in one a search found only a part of the path. Their r²SCAN+rVV10 barriers and other energies differed by a mean 0.018 eV (under 2%), and by at most 0.05 eV but for two reaction energies (0.13 and 0.28 eV), whose searches probably found different products. The other 2 weren't compared. RPBE has no dispersion term, so can put a state that dispersion binds, as it does a large adsorbed molecule, far too high. The methods' agreement is therefore also counted without it. A value “on a cluster” is a hybrid's on the slab, corrected to the named method on a cluster that is cut from it, and so isn't independent of that hybrid's."], "members": [{"member": "F", "r²SCAN+rVV10": -0.1, "HSE06-D3(BJ)": 0.05, "rev-vdW-DF2": 0.02, "RPBE": 0.26, "ωB97M-V on a cluster": -0.09}, {"member": "Cl", "r²SCAN+rVV10": -0.01, "HSE06-D3(BJ)": 0.06, "rev-vdW-DF2": -0.01, "RPBE": 0.33, "ωB97M-V on a cluster": -0.01}, {"member": "Br", "r²SCAN+rVV10": -0.13, "HSE06-D3(BJ)": -0.1, "rev-vdW-DF2": -0.16, "RPBE": 0.2, "ωB97M-V on a cluster": -0.12}], "agreement": {"margin": 0.03, "all methods but RPBE and ωB97M-V on a cluster": {"on_each_member's_sign": {"agree": 1, "disagree": 1, "too_close_to_tell": 1}, "on_each_pair's_order": {"agree": 1, "disagree": 0, "too_close_to_tell": 2}}, "all methods": {"on_each_member's_sign": {"agree": 0, "disagree": 2, "too_close_to_tell": 1}, "on_each_pair's_order": {"agree": 1, "disagree": 0, "too_close_to_tell": 2}}, "HSE06-D3(BJ) against r²SCAN+rVV10": {"on_each_member's_sign": {"agree": 1, "disagree": 1, "too_close_to_tell": 1}, "on_each_pair's_order": {"agree": 1, "disagree": 0, "too_close_to_tell": 2}, "mean_difference": 0.0833, "mean_absolute_difference_as_percent_of_the_mean_size": 104.2, "mean_absolute_difference_in_changes_between_members_as_percent_of_their_mean_size": 100.0}, "rev-vdW-DF2 against r²SCAN+rVV10": {"on_each_member's_sign": {"agree": 1, "disagree": 0, "too_close_to_tell": 2}, "on_each_pair's_order": {"agree": 1, "disagree": 0, "too_close_to_tell": 2}, "mean_difference": 0.03, "mean_absolute_difference_as_percent_of_the_mean_size": 62.5, "mean_absolute_difference_in_changes_between_members_as_percent_of_their_mean_size": 125.0}, "RPBE against r²SCAN+rVV10": {"on_each_member's_sign": {"agree": 0, "disagree": 2, "too_close_to_tell": 1}, "on_each_pair's_order": {"agree": 2, "disagree": 0, "too_close_to_tell": 1}, "mean_difference": 0.343, "mean_absolute_difference_as_percent_of_the_mean_size": 429.2, "mean_absolute_difference_in_changes_between_members_as_percent_of_their_mean_size": 25.0}, "ωB97M-V on a cluster against r²SCAN+rVV10": {"on_each_member's_sign": {"agree": 2, "disagree": 0, "too_close_to_tell": 1}, "on_each_pair's_order": {"agree": 2, "disagree": 0, "too_close_to_tell": 1}, "mean_difference": 0.00667, "mean_absolute_difference_as_percent_of_the_mean_size": 8.3, "mean_absolute_difference_in_changes_between_members_as_percent_of_their_mean_size": 8.3}}}]}